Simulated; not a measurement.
{"formula": "CeP5O14", "space_group": "Pmna", "property": "magnetic ground state among collinear orders", "method": {"name": "r²SCAN+U (U = 1 eV on Ce)", "program": "dft", "known_error": "On oxides and halides of Ce and uranium we have tested it on only two measured magnets, which are too few to give its error."}, "notes": ["The moments are spins alone, and a site's is that within a sphere whose radius is about 0.4 of its atom's shortest bond.", "This is the lowest state found from 18 collinear starts.", "The electrons with a U may settle in several states, and this is the lowest that a search found in this cell. The moment on Ce is the spin alone, without the orbital moment, which opposes the spin and is usually larger.", "In our tests on UO₂, CeO₂ and CeF₃, the gap in r²SCAN+U was about 1 to 3 eV too narrow (against the measured gaps in Chen and Kaltsoyannis, J. Phys. Chem. C 126, 11426, 2022; Lukens et al., Chemical Science, 2023; and Itoh et al., Journal of Luminescence, 2009)."], "caution": "Some of these results are doubtful; see the notes after them.", "structure": {"cell": {"a": 13.159, "b": 8.844, "c": 9.129}, "sites": [["Ce", "4h", 0, 0.2243, 0.1874], ["P", "4e", 0.2058, 0, 0], ["P", "4f", 0.1763, 0.5, 0], ["P", "4h", 0, 0.1868, 0.753], ["P", "8i", 0.1635, 0.2643, 0.5506], ["O", "4h", 0, 0.034, 0.6869], ["O", "4h", 0, 0.2115, 0.9129], ["O", "8i", 0.0937, 0.2859, 0.688], ["O", "8i", 0.1127, 0.2753, 0.4084], ["O", "8i", 0.1216, 0.4188, 0.1172], ["O", "8i", 0.1523, 0.0863, 0.1148], ["O", "8i", 0.2161, 0.1096, 0.5855], ["O", "8i", 0.2454, 0.3878, 0.5829]], "relaxed_in": "r²SCAN+U (U = 1 eV on Ce)", "starting_structure": "a measured one from the Crystallography Open Database"}, "values": {"magnetic_order": "ferromagnetic", "kind_of_order_is_decided_in_this_method": false, "net_moment_μB_per_formula_unit": 1.0, "magnetisation_T": 0.044, "site_moments_μB": {"Ce": 0.95}}, "ground_state": {"method": "r²SCAN+U", "program": "dft", "energy_above_hull_meV_per_atom": 0}, "notes_on_the_results": {"notes": ["The lowest orders that were compared lie within 1 meV per magnetic atom of each other, so in this method the crystal would order only below about 10 K, if at all, unless other pairs of spins couple more strongly.", "The magnetic order is undecided, since the lowest states are too close to rank with confidence. One of them has a net moment of 0.5 μB per formula unit, and the values are for another."]}}